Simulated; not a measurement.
{"formula": "CrFe2SnC", "space_group": "C2/m", "property": "electric field gradients and quadrupole couplings", "method": {"name": "r²SCAN", "program": "dft", "known_error": "In our tests on 74 crystals, none a known magnet or with a U, 83 quadrupole couplings lay typically 10% from the measured ones, but small ones can be far off, and in four salts with nearly degenerate d orbitals Fe's Mössbauer splittings were mostly 1.6 to 3 times too large."}, "notes": ["The gradients are for atoms at rest. Vzz is the tensor's principal value of largest size. A coupling is the size of eQVzz/h, for the isotope's tabulated quadrupole moment Q (Stone, IAEA, INDC(NDS)-0833, 2021).", "Spin–orbit coupling is left out, which can move the gradients at and beside Sn. In our tests it moved some heavy elements' by next to nothing, and Bi's in Bi₂Se₃ by over half.", "The gradients are those of the magnetic state, whose order, uneven filling of the orbitals or slight distortion can give a site a gradient or an asymmetry that the structure's symmetry forbids. Where it makes a site's atoms differ, the largest is given. An NQR line leaves out the hyperfine field of that order, which would split it.", "The remaining notes are on the crystal's structure and ground state.", "r²SCAN puts the magnetic metals Cr, Fe and Co too low in energy beside many of their compounds, so one that has been made can seem unstable, most of all where that element is among its competing phases. r²SCAN puts grey tin, the reference for Sn, about 0.1 eV per atom too far below white tin, the metal (against the real difference in Mehl et al., arXiv:2010.07168). So a metal's formation energy can be about 0.1 eV too high for each Sn atom, as our fit to measured intermetallics also finds, with a wide scatter. That changes its energy above the hull only where elemental Sn is a competing phase.", "r²SCAN can give a metal moments that are too large, or that the real one lacks, and can choose the wrong order."], "caution": "Some of these results are doubtful; see the notes after them.", "structure": {"cell": {"a": 5.719, "b": 5.438, "c": 4.095, "beta": 92.19}, "sites": [["Cr", "2a", 0, 0, 0], ["Fe", "4f", 0.25, 0.25, 0.5], ["Sn", "2b", 0, 0.5, 0], ["C", "2c", 0, 0, 0.5]], "relaxed_in": "r²SCAN", "starting_structure": "a calculated one from the Alexandria database"}, "values": {"sites": {"Cr": {"Vzz_1e21_V_per_m2": -7.84, "asymmetry": 0.14, "Vzz_axis": "towards a neighbouring C", "isotope": "53Cr", "quadrupole_coupling_size_MHz": 28.4, "highest_NQR_line_MHz": 14.3}, "Fe": {"Vzz_1e21_V_per_m2": -8.27, "asymmetry": 0.47}, "Sn": {"Vzz_1e21_V_per_m2": -10.2, "asymmetry": 0.68}, "C": {"Vzz_1e21_V_per_m2": -0.55, "asymmetry": 0.66}}}, "ground_state": {"method": "r²SCAN", "program": "dft", "energy_above_hull_meV_per_atom": 130, "magnetic_order": "antiferromagnetic"}, "notes_on_the_results": {"notes": ["By Löwdin's projections, Cr's d orbitals hold 5.18 electrons, and dxy + dx²−y² − (dxz + dyz)/2 − dz² is +0.06, with z along the axis of Vzz. These counts move charge from anions to cations, so they compare only between sites with like neighbours, and to about 0.03 electron. A positive imbalance makes Vzz more positive, but uneven p orbitals, which aren't counted, often outweigh it.", "At Fe, Sn and C, a coarser mesh of k-points may change the gradient by up to a quarter, or by 0.04 × 10²¹ V/m² where it is small.", "The remaining notes are on the crystal's structure and ground state.", "The crystal's relaxation began in space group P4/mmm with 5 atoms in the primitive cell, and didn't keep that symmetry."]}, "run_times": {"this_property": ["r²SCAN single point with electric field gradients, 2 runs (10 atoms, spin-polarised): 1.9 min (1,584 k-points) and 2.0 min (3,150 k-points) on 16 vCPUs.", "r²SCAN single point (10 atoms, 700 k-points, spin-polarised): 81 s on 16 vCPUs (Intel Xeon).", "Together these used 84 vCPU-minutes."]}}